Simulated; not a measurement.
{"formula": "BaS", "space_group": "P6_3/mmc", "property": "effective masses", "method": {"name": "r²SCAN+rVV10 without spin–orbit coupling or phonons, as the bare bands' conductivity masses, averaged over each edge's carriers at 300 K", "program": "The DFT code and BoltzTraP2 26.3.1", "known_error": "In our tests against HSE06 with spin–orbit coupling, r²SCAN's mean masses were 8% off for the electrons of 12 semiconductors and 13% off for the holes of nine, which were mostly too light."}, "notes": ["A carrier's mass is the harmonic mean over directions.", "The distance to the next band is the least at one k-point, among the states within 0.1 eV of the edge.", "The remaining notes are on the crystal's structure and ground state.", "The gap in r²SCAN+rVV10 is typically 20 to 30% too narrow, by our tests."], "structure": {"cell": {"a": 4.376, "c": 7.742}, "sites": [["Ba", "2c", "1/3", "2/3", 0.25], ["S", "2a", 0, 0, 0]], "relaxed_in": "r²SCAN+rVV10", "starting_structure": "a calculated one from the Open Quantum Materials Database"}, "values": {"electron_mass_mₑ": 0.59, "electron_masses_by_direction_mₑ": {"in the ab plane": 0.73, "along c": 0.43}, "electron_density_of_states_mass_mₑ": 1.4, "effective_density_of_conduction_states_at_300_K_per_cm3": 4e+19, "conduction_bottom_at": "M", "distance_to_the_next_conduction_band_eV": 1.94, "hole_mass_mₑ": 0.59, "hole_masses_by_direction_mₑ": {"in the ab plane": 1.7, "along c": 0.26}, "hole_density_of_states_mass_mₑ": 0.81, "effective_density_of_valence_states_at_300_K_per_cm3": 1.8e+19, "valence_top_at": "Γ", "distance_to_the_next_valence_band_eV": 0.7}, "ground_state": {"method": "r²SCAN+rVV10", "program": "dft", "energy_above_hull_meV_per_atom": 64, "magnetic_order": "none"}, "notes_on_the_results": {"notes": ["The remaining notes are on the crystal's structure and ground state.", "The crystal lies 64 meV per atom above another structure of this formula, a measured one (COD 9008600) in space group Fm-3m."]}, "run_times": {"this_property": ["r²SCAN+rVV10 single point with band energies, 4 runs (4 atoms, 81 k-points): from 5 s (bands at 23 k-points) to 9 s (bands at 200 k-points) on 4 vCPUs (AMD EPYC), summing to 29 s.", "r²SCAN+rVV10 single point with band energies, 2 runs (4 atoms, 81 k-points, bands at 320 k-points): 5 s each on 16 vCPUs (AMD EPYC).", "BoltzTraP2, band interpolation and Boltzmann transport (4 atoms, 2 bands, 393 irreducible k-points): 47 s on 4 vCPUs (AMD EPYC).", "Together these used 7.7 vCPU-minutes."]}}